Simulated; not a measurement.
{"formula": "SrAuGa2Ge", "space_group": "Imm2", "property": "relaxed structure and formation energy", "method": {"name": "r²SCAN", "program": "our DFT code", "known_error": "On alloys and other crystals with few anions or none in our tests, it missed measured formation enthalpies by 0.05 eV per atom and volumes by 1.5% on average. Its competing phases and elements may have used any of our builds. Put on one zero, their energies agreed within 0.13 meV per atom in nine of ten, but about one magnetic run in fifty ended in another state."}, "notes": ["A learned potential took the relaxation's first steps, and DFT finished it. No distortion of lower symmetry was looked for, except any that an order of spins or orbitals brings, so the crystal may be unstable against one.", "The values with spin–orbit coupling rest on a further run, with no atom moved. All the others leave it out. In our tests on six compounds, our DFT code and VASP differed by 0.01 eV per atom on average in the coupling's effect on the formation energy.", "The hull is built from a list of measured and predicted phases of these elements, in the same method. Most of those were relaxed by a learned potential and then loosely by DFT, which in a few left the potential's cell as it was.", "In our tests the cohesive energies of 22 transition metals missed by 0.4 eV per atom on average, and a compound carries its elements' errors in proportion.", "The states at the Fermi level are averaged over about 0.1 eV.", "A label such as Ga1 counts that element's sites, in the structure's order.", "The formation energy is relative to fcc Sr (ferromagnetic in r²SCAN, unlike the real metal; the moments lower that metal by about 8 meV per Sr atom), fcc Au, α-Ga and diamond Ge.", "Our list of phases has no other structure of this formula, so none was compared."], "structure": {"cell": {"a": 4.42, "b": 4.508, "c": 10.748}, "sites": [["Sr", "2a", 0, 0, 0], ["Au", "2a", 0, 0, 0.3772], ["Ga", "2a", 0, 0, 0.6136], ["Ga", "2b", 0, 0.5, 0.7475], ["Ge", "2b", 0, 0.5, 0.249]], "relaxed_in": "r²SCAN", "before_relaxation": {"source": "a calculated one from the Alexandria database", "space_group": "Imm2", "cell": {"a": 4.503, "b": 4.549, "c": 10.828}, "sites": [["Sr", "2a", 0, 0, 0], ["Au", "2a", 0, 0, 0.3777], ["Ga", "2a", 0, 0, 0.6141], ["Ga", "2b", 0, 0.5, 0.7485], ["Ge", "2b", 0, 0.5, 0.2486]]}}, "values": {"formation_energy_eV_per_atom": -0.529, "energy_above_hull_meV_per_atom": 25, "cohesive_energy_eV_per_atom": 3.48, "band_gap_eV": 0.0, "states_at_fermi_level_per_eV_per_atom": 0.32, "unenhanced_sommerfeld_coefficient_mJ_per_K2_per_mol_of_atoms": 0.75, "density_g_per_cm3": 7.7, "volume_Å3_per_atom": 21.42, "magnetic_order": "none", "formation_energy_with_spin_orbit_eV_per_atom": -0.542, "band_gap_with_spin_orbit_eV": 0.0, "states_at_fermi_level_with_spin_orbit_per_eV_per_atom": 0.32, "dimensions_of_bonding": 3, "is_polar": true, "nearest_neighbours_Å": {"Au–Ga": 2.54, "Au–Ge": 2.64, "Sr–Ga": 3.38}, "neighbours": {"Sr": "8 Ga (4 at 3.38, 2 at 3.46 and 2 at 3.53 Å), 4 Au at 3.42 Å and 4 Ge (2 at 3.49 and 2 at 3.50 Å)", "Au": "3 Ga (1 at 2.54 and 2 at 2.61 Å), 2 Ge at 2.64 Å and 4 Sr at 3.42 Å", "Ga1": "1 Au at 2.54 Å, 2 Ge at 2.65 Å, 2 Ga at 2.67 Å and 4 Sr at 3.38 Å", "Ga2": "2 Au at 2.61 Å, 2 Ga at 2.67 Å, 4 Ge at 3.16 Å and 4 Sr (2 at 3.46 and 2 at 3.53 Å) [distorted cuboctahedron]", "Ge": "2 Au at 2.64 Å, 6 Ga (2 at 2.65 and 4 at 3.16 Å) and 4 Sr (2 at 3.49 and 2 at 3.50 Å) [distorted cuboctahedron]"}, "lowest_mixture_of_other_formulas": [{"formula": "SrAuGa3", "space_group": "Cmcm", "share_of_atoms": 0.571, "formation_energy_eV_per_atom": -0.593, "structure_is_by_analogy": true}, {"formula": "Sr2AuGe3", "space_group": "Fmmm", "share_of_atoms": 0.171, "formation_energy_eV_per_atom": -0.722, "structure_is_from": "OQMD"}, {"formula": "SrAu2Ga2", "space_group": "P4/nmm", "share_of_atoms": 0.143, "formation_energy_eV_per_atom": -0.64, "structure_is_from": "the Materials Project"}, {"formula": "Ge", "share_of_atoms": 0.114}], "energy_above_that_mixture_meV_per_atom": 25}, "notes_on_the_results": {"notes": ["No moments survive from a start with parallel spins."]}, "run_times": {"relaxation_and_ground_state": ["The learned potential PET-MAD, first guess at the structure, which DFT may not use (5 atoms): 11 s on 4 vCPUs (AMD EPYC).", "Our DFT code, r²SCAN single point, 4 runs (5 atoms): from 9 s (75 k-points, spin-polarised) to 24 s (864 k-points) on 4 vCPUs (AMD EPYC), summing to 52 s.", "Our DFT code, r²SCAN relaxation (5 atoms, 432 k-points, 6 steps): 28 s on 4 vCPUs (AMD EPYC).", "Our DFT code, r²SCAN relaxation (5 atoms, 864 k-points, 4 steps): 12 s on 16 vCPUs (AMD EPYC).", "Our DFT code, r²SCAN single point with band energies (5 atoms, 400 k-points, bands at 327 k-points): 27 s on 4 vCPUs (AMD EPYC).", "Our DFT code, r²SCAN single point with density of states (5 atoms, 243 k-points, 1,944-point k-mesh for the density of states): 15 s on 4 vCPUs (AMD EPYC).", "Our DFT code, r²SCAN+SOC single point with density of states (5 atoms, 243 k-points, 1,944-point k-mesh for the density of states): 25 s on 16 vCPUs (AMD EPYC).", "Together these used 19 vCPU-minutes."]}}